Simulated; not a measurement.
{"title": "A matched pair for the selective deposition of HfO₂: Hf(NMe₂)₄, with NMe₃ as the inhibitor, on W(110) and on Si₃N₄", "precursor": "Hf(NMe₂)₄ [tetrakis(dimethylamido)hafnium]", "inhibitor": "NMe₃ [trimethylamine]", "co-reactant": "H₂O [water]", "series": ["Selective deposition: each precursor, after NMe₃ [trimethylamine], on two surfaces. The first is bare W(110), and the second is amorphous Si₃N₄ with 4.3 NH₂ and 4.3 NH per nm²", "Selective deposition: Hf(NMe₂)₄ [tetrakis(dimethylamido)hafnium], after each inhibitor, on two surfaces. The first is bare W(110), and the second is amorphous Si₃N₄ with 4.3 NH₂ and 4.3 NH per nm²"], "method": "Plane-wave PAW DFT, on periodic slabs. Learned potentials quenched any glass and proposed the poses and paths, and r²SCAN+rVV10 refined the lowest, so it gives the structures, bond lengths and charges. The other functionals' energies are single points on those structures, with hybrids only where the slab has a gap. A lower pose or path may exist, and only a few sorts of first reaction were searched. On a layer those were up to three sorts at what is left of the surface, and one attack on the inhibitor.", "known_errors": "Such calculations failed our test of whether they predict a measured selectivity. A kinetic rule, which we fixed beforehand, turned their energies into a call of growth on one surface, on the other, or with no selectivity. It was right for 22 of 50 published cases (44%), where always saying “no selectivity” is right for 25. Of the 25 selective cases it got 6 and had 3 backwards, and it called 9 of the other 25 selective. Where all the functionals agreed it was right for 19 of 38. On 24 further cases it got 11, as does that same guess. This tests the slabs, the energies and that rule together, and says nothing of any one energy's accuracy. The simpler comparisons of rates that are given here weren't tested themselves, and neither they nor the methods' agreement should be read as a forecast of whether or where a film grows. Each surface is one small, ideal patch, which is taken to stay as it is. A rate is that of the most reactive site that was found, however scarce, so a face with few such sites can seem as reactive as one with many. Steps, grain boundaries, dirt, later reactions, the precursor's decomposition in the gas and the growth of nuclei are left out, so a ratio of first steps' rates isn't a film's selectivity. This method's transition states missed our check against measurements: r²SCAN+rVV10 put 18 of 19, mostly of small molecules on silicon and metals, lower against the gas than experiments do, and was off by 0.38 eV on average (76% of their mean size, or 3.7 decades in a rate at 250 °C), and rev-vdW-DF2 by 0.30 eV (59%). A second check judged r²SCAN+rVV10's mean errors by pass marks that we fixed beforehand. Its measurements are mostly of small molecules, and its desorptions mostly of weakly bound ones, near 200 K. The 55 free-energy barriers to desorption from metals were 22% off, mostly too high, which passes, but is no better than guessing one value for all (rev-vdW-DF2 was 30% off, mostly too low, and misses). Without Au and Ag r²SCAN+rVV10's error is 32%, which would miss. The 31 on bare oxides and graphite were 18% off, which passes (rev-vdW-DF2 was 29% off, and misses). The 20 prefactors of desorption were 1.5 decades off, mostly too high, which only just passes, but is no better than guessing one value for all. The 16 free-energy barriers to a first reaction on metals were 26% off, mostly too low, which misses (rev-vdW-DF2 was 26% off, mostly too low, and misses). The 14 free-energy barriers to a layer's decomposition on metals were 51% off, mostly too high, which misses, and is no better than guessing one value for all (rev-vdW-DF2 was 50% off, and misses). The worst was four times too high, in a perfect layer that left its fragments no free site, and 3 more layers gave no value. The 10 chances that a precursor reacts at a collision were 4.2 decades off, too high in 8, which misses, and is no better than guessing one value for all (rev-vdW-DF2 was 4.0 decades off, too high in 8, and misses). About half of those references are our estimates from the dose that saturates a face, whereas the calculation is for its best site. The 12 chances that H₂ or CH₄ reacts at a collision with a metal were 1.6 decades off, too high in 12, which passes (rev-vdW-DF2 was 1.0 decades off, too high in 10, and passes). The 43 full layers' densities were 27% off, which misses. On metals the outcome was right for 42 of 43 molecules that react on heating, and 18 of 27 that leave whole, which misses. Another 5 of its slowest cases hadn't ended. No rate was checked for a precursor of Mo, Ru or Hf, on a native oxide, or for any precursor on a layer. The Si₃N₄ slab isn't in its lowest form. The values here count from the slab as it was prepared, unless they say otherwise.", "definitions": "Energies are electronic ones, in eV, with no zero-point term. A binding energy, a top and a reaction energy count from the surface and the molecule apart, and are negative where they lie lower. A reaction's top is its highest saddle, or what stands in for one, and its products may lie higher still. Its barrier is that top above the whole molecule's bound state, as it's given. No barrier was searched between that state and the gas or a path's start, so the desorption barrier is taken as the binding's size. A reaction's values are those of the site where its path was followed, and its product may lie lower at another. A table of the fastest reaction's rates takes each method's own fastest at each temperature. But on a layer each reaction's way in from the gas was followed too, and gives the top where it's the harder step. A layer's loss counts from the intact layer, with any co-reactant apart. It's that of one of the better-held molecules, so a weaker one may go sooner, and the last ones later. A method that has no value for it is given r²SCAN+rVV10's in the fates. Those and the uptakes are a freshly dosed layer's, before any co-reactant. A star marks what is bound to the surface, and ·H a molecule or ligand that has taken up a hydrogen.", "rates": {"about": "Rates are by transition-state theory, from each named method's energies on r²SCAN+rVV10's structures, with a value for each temperature. The spread is the range of the methods' logarithms. rev-vdW-DF2 and optB88-vdW are close kin, so their agreement shows little. Gases are ideal, with their translation, rigid rotation, symmetry number and spin. Calculated vibrations are r²SCAN+rVV10's harmonic ones, of the whole molecule and of the surface's light atoms that it engages. A small imaginary one counts as real, and any under 50 cm⁻¹ is raised to that. Estimated vibrations come from a rule of ours, which turns a gas's rigid motions into soft vibrations and is fitted to calculated ones, so their prefactors are only typical ones. On 919 calculated states, most of them outside that fit, it misses the free energy's thermal part by 12% on average (about 13-fold in a rate at 280 °C), and by far more with bulky ligands, so it's shifted to match a like calculated state where there is one. For a bulky precursor that is bonded or reacting on an insulator's layer, that shift instead comes from fits of ours to how tightly its structure is held, made on about 4,000 calculated states. With each face left out in turn, they miss those states' thermal part by 5% on average (about threefold in a rate at 250 °C). They're less sure in the most crowded states, and at a top that is no saddle. On a conductor's layer the same fits are used, and are less sure, since they were made on insulators. They're corrected there by half of their mean miss on the clean face, for that precursor or else for others. Every site is taken to cover 0.2 nm², to match the calculated one, to ignore its neighbours and to trap each molecule that strikes it while it's empty. Desorption follows from that by detailed balance. “At once” marks a constant over kT/h, about 10¹³ s⁻¹, where this theory fails and no spread is given. A reaction's rate is how fast an unreacted site is converted for good, if that were its only reaction. A product can fall back until its by-product leaves, or until a further step uses it up, which is assumed to take a second. Only the time that a site spends unreacted is counted, so a rate can exceed that step's. A layer's group that leaves as a molecule counts as lost only once it's in the gas. An H atom that splits off an arriving molecule on a metal is assumed not to return. The rate includes the wait for a molecule, so it can't exceed the collisions, and methods that all reach that limit may still differ on the barrier. Tunnelling, other conformers and a weakly bound molecule's free gliding are left out, so the spread isn't the whole error. These are single steps on an ideal face, and not rates of growth.", "celsius": [150, 250, 350], "pressures_Pa": {"precursor": 10, "inhibitor": 100, "co-reactant": 100}}, "surfaces": {"W(110)": {"is": "bare W(110)", "work_function_eV": {"r²SCAN+rVV10": 4.99}}, "Si₃N₄": {"is": "amorphous Si₃N₄ with 4.3 NH₂ and 4.3 NH per nm²", "note": "This is one patch of 1.2 nm² of one glass, whose sites differ from each other and from other patches'. Its top has tetrahedra that share an edge, which may be unusually reactive.", "slab's_band_edges_from_the_vacuum_eV": {"r²SCAN+rVV10": {"highest_filled": -4.53, "lowest_empty": -0.76}, "HSE06-D3(BJ)": {"highest_filled": -5.15, "lowest_empty": -0.75}}}}, "precursor_on_the_clean_surfaces": {"W(110)": {"cell": "1.13 nm², 64 atoms before the gas, 3×3 k-points and 510 eV", "whole_molecule": {"held_by": "3 bonds between its Hf and the face's W and 3 bonds between its N and the face's W", "shortest_distances_Å": {"its Hf to the face's W": 2.97, "its N to the face's W": 2.3}, "its_most_stretched_bond": "Hf–N, by 7%", "bader_charge_of_the_bound_molecule_e": -0.37, "binding_energy_eV": {"r²SCAN+rVV10": -4.02, "rev-vdW-DF2": -3.41, "optB88-vdW": -3.36, "spread": "0.66 eV (16%)"}, "vibrations": "calculated", "desorption": {"log10_prefactor_per_second_at_250_C": 23.8}}, "fastest_reaction_by_r²SCAN+rVV10_at_250_C": {"equation": "Hf(NMe₂)₄ → C₈H₂₃HfN₄* + H*, by C–H scission", "sort": "scission of one of its C–H bonds", "lengths_at_its_top_Å": {"C–H, parting": 1.48}, "bader_charge_of_the_gas's_atoms_at_its_end_e": -1.24, "barrier_eV": {"r²SCAN+rVV10": 0.4, "rev-vdW-DF2": 0.37, "optB88-vdW": 0.44, "spread": "0.07 eV (18%)"}, "top_eV": {"r²SCAN+rVV10": -3.62, "rev-vdW-DF2": -3.04, "optB88-vdW": -2.92, "spread": "0.70 eV (19%)"}, "reaction_energy_eV": {"r²SCAN+rVV10": -4.89, "rev-vdW-DF2": -4.13, "optB88-vdW": -3.96, "spread": "0.93 eV (19%)"}, "vibrations": "calculated", "log10_prefactor_per_second_at_250_C": 13.2}, "other_reactions": [{"equation": "Hf(NMe₂)₄ → Hf(NMe₂)₃* + NMe₂*", "doubts": ["Some of these results are doubtful; see the notes after them."], "r²SCAN+rVV10": {"top_eV": -3.58, "reaction_energy_eV": -4.24}, "notes_on_the_results": {"doubts": ["At 250 °C its product mostly falls back.", "One of its bonds parts where no saddle was located, so its saddle is that of another stage."]}}]}, "Si₃N₄": {"cell": "1.16 nm², 105 atoms before the gas, 1×1 k-points and 510 eV", "doubts": ["Some of these results are doubtful; see the notes after them."], "whole_molecule": {"held_by": "1 bond between its N and the face's Si and 2 bonds between its Hf and the face's N", "shortest_distances_Å": {"its N to the face's Si": 1.94, "its Hf to the face's N": 2.43}, "its_most_stretched_bond": "Hf–N, by 20%", "bader_charge_of_the_bound_molecule_e": -0.08, "binding_energy_eV": {"r²SCAN+rVV10": -1.25, "rev-vdW-DF2": -0.98, "optB88-vdW": -1.29, "HSE06-D3(BJ)": -1.34, "ωB97M-V": -1.46, "spread": "0.48 eV (38%)"}, "vibrations": "calculated", "desorption": {"log10_prefactor_per_second_at_250_C": 23.6}}, "fastest_reaction_by_r²SCAN+rVV10_at_250_C": {"equation": "N–H* + Hf(NMe₂)₄ → N–Hf(NMe₂)₃* + HNMe₂", "doubts": ["Some of these results are doubtful; see the notes after them."], "sort": "exchange of its NMe₂ with the face's N–H", "lengths_at_its_top_Å": {"N–H, parting": 1.32, "H–N, forming": 1.27, "Hf–N, forming": 2.56}, "barrier_eV": {"r²SCAN+rVV10": 0.34, "rev-vdW-DF2": 0.35, "optB88-vdW": 0.35, "HSE06-D3(BJ)": 0.41, "ωB97M-V": 0.47, "spread": "0.13 eV (38%)"}, "top_eV": {"r²SCAN+rVV10": -0.91, "rev-vdW-DF2": -0.63, "optB88-vdW": -0.94, "HSE06-D3(BJ)": -0.93, "ωB97M-V": -0.99, "spread": "0.36 eV (40%)"}, "reaction_energy_with_the_by_product_in_the_gas_eV": {"r²SCAN+rVV10": -0.33, "rev-vdW-DF2": -0.21, "optB88-vdW": -0.4, "HSE06-D3(BJ)": -0.52, "ωB97M-V": -0.39, "spread": "0.31 eV (94%)"}, "the_same_with_the_product_settled_to_a_lower_form_which_the_rates_do_not_use_eV": {"r²SCAN+rVV10": -1.11, "rev-vdW-DF2": -0.92, "optB88-vdW": -1.14, "HSE06-D3(BJ)": -1.28, "ωB97M-V": -1.27, "spread": "0.36 eV (32%)"}, "desorption_barrier_of_the_by_product_eV": {"r²SCAN+rVV10": 0.65, "rev-vdW-DF2": 0.51, "optB88-vdW": 0.64, "ωB97M-V": 0.73}, "vibrations": "calculated", "log10_prefactor_per_second_at_250_C": 13.1, "notes_on_the_results": {"doubts": ["A neighbouring proton served, and at the path's end its group hasn't got the reacting group's own in return.", "On its path the molecule comes near its periodic image, so the values include that contact."]}}, "other_reactions": [{"equation": "Hf(NMe₂)₄ → HfC₈H₂₄N₄*, with new covalent bonds, with further changes of bonds", "doubts": ["Some of these results are doubtful; see the notes after them."], "r²SCAN+rVV10": {"top_eV": 0.07, "reaction_energy_eV": -2.14}, "notes_on_the_results": {"doubts": ["Bonds other than its own changed too, and the energies include that.", "Its reaction energy is that of a lower form of the product, to which no way was calculated."]}}], "notes_on_the_results": {"doubts": ["The bound molecule has a bond far longer than in the gas (Hf–N, by 20%), so it's only loosely called whole."]}}}, "inhibitor_on_the_clean_surfaces": {"W(110)": {"cell": "1.13 nm², 64 atoms before the gas, 3×3 k-points and 510 eV", "whole_molecule": {"held_by": "1 bond between its N and the face's W", "shortest_distances_Å": {"its N to the face's W": 2.39}, "bader_charge_of_the_bound_molecule_e": 0.0, "binding_energy_eV": {"r²SCAN+rVV10": -1.43, "rev-vdW-DF2": -1.23, "optB88-vdW": -1.27, "spread": "0.20 eV (14%)"}, "vibrations": "calculated", "desorption": {"log10_prefactor_per_second_at_250_C": 17.0}}, "fastest_reaction_by_r²SCAN+rVV10_at_250_C": {"equation": "NMe₃ → C₃H₈N* + H*, by C–H scission", "doubts": ["Some of these results are doubtful; see the notes after them."], "sort": "scission of one of its C–H bonds", "lengths_at_its_top_Å": {"C–H, parting": 1.46}, "bader_charge_of_the_gas's_atoms_at_its_end_e": -0.98, "barrier_eV": {"r²SCAN+rVV10": 0.56, "rev-vdW-DF2": 0.57, "optB88-vdW": 0.66, "spread": "0.10 eV (18%)"}, "top_eV": {"r²SCAN+rVV10": -0.86, "rev-vdW-DF2": -0.66, "optB88-vdW": -0.6, "spread": "0.26 eV (30%)"}, "vibrations": "calculated", "log10_prefactor_per_second_at_250_C": 12.5, "notes_on_the_results": {"doubts": ["Its reaction energy is that of a lower form of the product, to which no way was calculated."]}}}, "Si₃N₄": {"cell": "1.16 nm², 105 atoms before the gas, 1×1 k-points and 510 eV", "whole_molecule": {"held_by": "1 hydrogen bond between its N and the face's H", "shortest_distances_Å": {"its N to the face's H": 2.1}, "bader_charge_of_the_bound_molecule_e": 0.0, "binding_energy_eV": {"r²SCAN+rVV10": -0.56, "rev-vdW-DF2": -0.52, "optB88-vdW": -0.65, "HSE06-D3(BJ)": -0.62, "ωB97M-V": -0.6, "spread": "0.13 eV (23%)"}, "vibrations": "calculated", "desorption": {"log10_prefactor_per_second_at_250_C": 15.8}}, "fastest_reaction_by_r²SCAN+rVV10_at_250_C": {"equation": "NMe₃ → C₃H₉N*, with new covalent bonds, with further changes of bonds", "doubts": ["Some of these results are doubtful; see the notes after them."], "sort": "a reaction in which the face's N–Si bond parts", "lengths_at_its_top_Å": {"N–Si, parting": 2.61, "N–Si, forming": 2.3}, "bader_charge_of_the_gas's_atoms_at_its_end_e": 0.01, "barrier_eV": {"r²SCAN+rVV10": 1.23, "rev-vdW-DF2": 1.25, "optB88-vdW": 1.24, "HSE06-D3(BJ)": 1.33, "ωB97M-V": 1.24, "spread": "0.10 eV (8%)"}, "top_eV": {"r²SCAN+rVV10": 0.66, "rev-vdW-DF2": 0.73, "optB88-vdW": 0.59, "HSE06-D3(BJ)": 0.71, "ωB97M-V": 0.64, "spread": "0.14 eV (21%)"}, "vibrations": "calculated", "log10_prefactor_per_second_at_250_C": 11.2, "notes_on_the_results": {"doubts": ["By r²SCAN+rVV10 at 250 °C its product mostly falls back, so its rate rests on the assumed further step, and would be higher if that is quicker.", "Bonds other than its own changed too, and the energies include that."]}}}}, "inhibitor_layers": {"Si₃N₄": {"no_layer": "No layer was built, since by r²SCAN+rVV10 the whole molecule leaves within a second even at 100 °C, and no reaction that was found would leave a lasting product within an hour at 1 kPa and up to 400 °C."}}, "precursor_on_a_full_layer": {"W(110)": {"cell": "1.48 nm², with 144 atoms in the slab and its layer, 2×2 k-points and a cutoff of 510 eV", "whole_molecule": {"held_by": "no bond or hydrogen bond, going by distances", "shortest_distances_Å": {"its Hf to an inhibitor's H": 3.16}, "height_of_its_Hf_above_the_undisturbed_layer's_highest_heavy_atom_Å": 3.6, "bader_charge_of_the_bound_molecule_e": -0.01, "binding_energy_eV": {"r²SCAN+rVV10": -0.75, "rev-vdW-DF2": -0.61, "optB88-vdW": -0.86, "spread": "0.25 eV (33%)"}, "vibrations": "estimated", "desorption": {"log10_prefactor_per_second_at_250_C": 19.1}}, "fastest_reaction_by_r²SCAN+rVV10_at_250_C": {"equation": "Hf(NMe₂)₄ → C₈H₂₃HfN₄* + H*, by C–H scission", "doubts": ["Some of these results are doubtful; see the notes after them."], "sort": "scission of one of its C–H bonds", "lengths_at_its_top_Å": {"C–H, parting": 1.62}, "barrier_eV": {"r²SCAN+rVV10": 0.99, "rev-vdW-DF2": 1.08, "optB88-vdW": 1.12, "spread": "0.13 eV (13%)"}, "top_eV": {"r²SCAN+rVV10": 0.23, "rev-vdW-DF2": 0.47, "optB88-vdW": 0.26, "spread": "0.24 eV (104%)"}, "reaction_energy_eV": {"r²SCAN+rVV10": 0.17, "rev-vdW-DF2": 0.43, "optB88-vdW": 0.14, "spread": "0.29 eV (171%)"}, "vibrations": "estimated", "log10_prefactor_per_second_at_250_C": 12.0, "notes_on_the_results": {"doubts": ["By r²SCAN+rVV10 at 250 °C its H could return within a second, so its rate holds only if that H is carried off.", "Its saddle wasn't followed down to the reactants and the products.", "The search moved inhibitors by up to 2.0 Å across the face, and the energies include that. No barrier to those moves was calculated, so the layer may block more than this shows."]}}, "other_reactions": [{"equation": "Hf(NMe₂)₄ → Hf(NMe₂)₃* + NMe₂*", "doubts": ["Some of these results are doubtful; see the notes after them."], "r²SCAN+rVV10": {"reaction_energy_eV": 2.07}, "notes_on_the_results": {"doubts": ["It rises to its products, with no saddle.", "At 250 °C its product mostly falls back.", "The search moved inhibitors by up to 2.1 Å across the face, and the energies include that. No barrier to those moves was calculated, so the layer may block more than this shows."]}}]}}, "precursor_on_a_layer_with_one_molecule_missing": {"W(110)": {"cell": "1.48 nm², with 132 atoms in the slab and its layer, 2×2 k-points and a cutoff of 510 eV", "not_searched": ["The products of scission of its Hf–NMe₂ bond didn't keep their bonds as DFT relaxed them."], "whole_molecule": {"held_by": "no bond or hydrogen bond, going by distances", "shortest_distances_Å": {"its H to the face's W": 2.6}, "height_of_its_Hf_above_the_undisturbed_layer's_highest_heavy_atom_Å": 3.0, "bader_charge_of_the_bound_molecule_e": -0.04, "binding_energy_eV": {"r²SCAN+rVV10": -0.9, "rev-vdW-DF2": -0.73, "optB88-vdW": -1.01, "spread": "0.28 eV (31%)"}, "vibrations": "estimated", "desorption": {"log10_prefactor_per_second_at_250_C": 19.1}}, "fastest_reaction_by_r²SCAN+rVV10_at_250_C": {"equation": "Hf(NMe₂)₄ → C₈H₂₃HfN₄* + H*, by C–H scission", "sort": "scission of one of its C–H bonds", "lengths_at_its_top_Å": {"C–H, parting": 1.45}, "barrier_eV": {"r²SCAN+rVV10": 0.86, "rev-vdW-DF2": 1.07, "optB88-vdW": 1.22, "spread": "0.36 eV (42%)"}, "top_eV": {"r²SCAN+rVV10": -0.04, "rev-vdW-DF2": 0.34, "optB88-vdW": 0.22, "spread": "0.38 eV"}, "reaction_energy_eV": {"r²SCAN+rVV10": -1.5, "rev-vdW-DF2": -1.0, "optB88-vdW": -1.15, "spread": "0.50 eV (33%)"}, "vibrations": "estimated", "log10_prefactor_per_second_at_250_C": 9.0}, "other_reactions": [{"equation": "[C₃H₈N]* + Hf(NMe₂)₄ → NMe₂* + [C₃H₈N]Hf(NMe₂)₃*, where the inhibitor's group is in square brackets", "doubts": ["Some of these results are doubtful; see the notes after them."], "r²SCAN+rVV10": {"top_eV": 1.13, "reaction_energy_eV": 0.15}, "notes_on_the_results": {"doubts": ["At 250 °C its product mostly falls back.", "Its saddle wasn't followed down to the reactants and the products."]}}]}}, "comparison": {"about": "These are calculated steps on ideal slabs, and no forecast of whether or where a film grows, even where the methods agree. A rule that we built on such steps called 22 of 50 published cases of selective deposition rightly (44%), where always saying “no selectivity” gets 25. What follows comes from the same states as the rates above. The precursor's uptake is how often an empty site gains it for at least a second. Where the bound molecule stays that long, every collision is assumed to count, less any that a calculated saddle before that state turns back. Otherwise it's the collisions times the chance of its likeliest reaction that leaves its central atom there. It has a range where a product can fall back or carry that atom off, or where the whole molecule, if it ignored its neighbours, would fill most sites but leaves within a second, as the further step that uses that state up takes a second or no time. Where r²SCAN+rVV10 has a by-product leave within that second, its calculated exit is the further step, and gives no range. By our own criterion the inhibitor stays where a lone molecule takes the layer's form within 100 s at 100 Pa, and then can't return to the gas within a second. A form that loses an H to a metal, or an acidic one to a bare metallic nitride's N or a metal's adsorbed O (whose hop to the metal is assumed), stays instead unless it's over 0.2 eV uphill in free energy, with that H adsorbed or gone as H₂ at 0.1 Pa, and always where we lack the H's energy. The layer is then taken to be complete, unless heat removes one of its molecules, or takes one over the top of a scission on a metal (other than a β hydrogen's), within a second, which may only thin it, and the precursor then has no rate. Nor has it where a form that wouldn't last crosses such a top, or loses one of two fragments other than H, sooner than it returns to the gas. Otherwise, where no form stays the surface is taken to be clean, though a few molecules may still break there, and where only another form does, whose layer wasn't calculated, the precursor has no rate. A layer is full by our own cut-off on what a further molecule gains, and a missing molecule's site is as it was before the inhibitor came. Further bonds, cross-links and reactions of a molecule's leftover ligands are left out, and only a few sorts of loss were searched. A form that has given off a by-product is assumed not to return, though on a hydroxylated oxide it might, by taking a neighbouring OH's proton.", "the_inhibitor's_fate": {"W(110)": {"note": "These leave out its decomposition, which has no calculated rate.", "r²SCAN+rVV10": ["stays unless it decomposes", "stays unless it decomposes", "stays but may not fill its layer"], "rev-vdW-DF2": ["stays but may not fill its layer", "stays but may not fill its layer", "stays but may not fill its layer"], "optB88-vdW": ["stays but may not fill its layer", "stays but may not fill its layer", "stays but may not fill its layer"]}, "Si₃N₄": {"r²SCAN+rVV10": ["reacts too slowly to stay", "doesn't stay", "doesn't stay"], "rev-vdW-DF2": ["reacts too slowly to stay", "doesn't stay", "doesn't stay"], "optB88-vdW": ["reacts too slowly to stay", "doesn't stay", "doesn't stay"], "HSE06-D3(BJ)": ["doesn't stay", "doesn't stay", "doesn't stay"], "ωB97M-V": ["doesn't stay", "doesn't stay", "doesn't stay"]}}, "log10_of_the_precursor's_uptake_on_W(110)_over_that_on_Si₃N₄": {"without the inhibitor": {"r²SCAN+rVV10": [0.8, 2.3, 3.5], "rev-vdW-DF2": [3.5, 4.9, 5.8], "optB88-vdW": [0.3, 1.9, 3.3], "spread": [3.2, 3.0, 2.5]}}, "at_250_C": {"the inhibitor": "By r²SCAN+rVV10, on W(110) the inhibitor stays unless it decomposes, and on Si₃N₄ it doesn't stay. On W(110) H₂O may remove the layer quickly, but that step has no sound rate. On W(110) no rate is given for the layer's loss by heat.", "without the inhibitor": "By r²SCAN+rVV10, on W(110) the precursor binds by 4.0 eV and stays, and is assumed to be taken up at every collision, which is an upper limit, as any barrier on its way in is left out. On Si₃N₄ the precursor is taken up by reacting (N–H* + Hf(NMe₂)₄ → N–Hf(NMe₂)₃* + HNMe₂), at about 10^2 s⁻¹. Its calculated uptake is at least tenfold faster on W(110) by all 3 methods. It's over 1 s⁻¹ on both by r²SCAN+rVV10 and optB88-vdW."}}, "run_times": {"about": "Measured hours of all the calculations that this pair draws on, most of which other records share. A card is a GPU.", "programs": ["dft", "dft", "PET-MAD-S 1.6.0", "simple-dftd3 1.7"], "r²SCAN+rVV10": {"core_hours": 1287.95}, "rev-vdW-DF2": {"core_hours": 138.3}, "optB88-vdW": {"core_hours": 138.27}, "HSE06-D3(BJ)": {"core_hours": 0.14, "card_hours": 0.07}, "ωB97M-V": {"core_hours": 0.32, "card_hours": 0.12}, "searches, and other runs": {"core_hours": 317.63, "card_hours": 0.15}}}